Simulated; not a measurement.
{"material": "amorphous Si₅₄Al₂₈P₁₈ oxide", "family": "silicate glasses and oxynitrides", "design": {"base": "Si", "second": "P", "second_percent": 18, "third": "Al", "third_percent": 28, "fourth": null, "fourth_percent": 0, "nitrogen": 0}, "nominal_atomic_percent": {"Al": 9.49, "O": 66.1, "P": 6.1, "Si": 18.31}, "method": "One cell of this glass, which learned potentials quenched from the melt and DFT then relaxed. One cell's values scatter about the glass's. Springs kept the hot anions from pairing. So fast a quench leaves more disorder than a real glass has, and the composition may really crystallise or unmix. VASP then calculated the cells in r²SCAN+rVV10 at one k-point, without spin. A cell counts as relaxed if no force is over 0.15 eV/Å. A learned potential proposes how the ions follow a strain or a field, and directions in which it slides are pinned. That can leave one cell's modulus a fifth too high. The moduli are Voigt's averages, an upper bound. Neighbours are counted within 1.32 times the cation's usual distance to its three nearest anions, and their means are over the cations. The mean bond length averages each kind of bond's median. The formation energy is from the elements' crystals and molecules, whose runs had their own cutoff and k-meshes, with no correction. The electrons' responses are plain r²SCAN's. The spectrum is of independent electrons on a finer mesh, with the empty bands raised by HSE06's shift. Tauc's line is fitted where α is 30,000 to 200,000 per cm, and no gap is given where it ends well below the cells' lowest transitions. The index is at 633 nm, from ε∞ in a finite field, with that spectrum's dispersion.", "check_against_measurements": {"summary": "Against measurements on dense films and bulk glasses of oxides and oxynitrides, this method's mean error, and its root-mean-square error in a change, were: density 1% low and 5% (45 cases); Young's modulus 18% low and 21% (29 cases); index 1% high and 3% (34 cases); dielectric constant κ 3% low and 37% (76 cases); Tauc gap 13% low and 23% (31 cases, and 1 with no value). Over amorphous materials of all sorts, they were 1% high and 2% for 50 bond lengths, and 1% high and 13% for 53 coordination numbers. No formation energy or thermal conductivity was compared.", "properties": {"density": {"bar": "met", "least_change_taken_as_resolved": "12%"}, "Young's modulus": {"bar": "missed, with an error in a change of 21% (23% among films), against a bar of 11% and 64% for predicting no change", "least_change_taken_as_resolved": "26%"}, "refractive index": {"bar": "missed, with an error in a change of 4.1% among films, against a bar of 3.5% and 19% for predicting no change", "least_change_taken_as_resolved": "7%"}, "dielectric constant κ": {"bar": "missed, with an error in a change of 37% (45% among films), against a bar of 15% and 90% for predicting no change", "least_change_taken_as_resolved": "57%"}, "Tauc gap": {"bar": "missed, with an error in a change of 23%, against a bar of 9% and 39% for predicting no change", "least_change_taken_as_resolved": "26%"}, "mean bond length": {"bar": "missed, with an error in a change of 2.7% among films, against a bar of 2% and 22% for predicting no change", "least_change_taken_as_resolved": "4%"}, "mean coordination number": {"bar": "missed, with an error in a change of 13% (15% among films), against a bar of 10% and 69% for predicting no change", "least_change_taken_as_resolved": "17%"}}}, "atoms_in_the_cell": {"Al": 10, "O": 68, "P": 6, "Si": 19}, "density_g_per_cm3": 2.255, "youngs_modulus_gpa": 61.555, "mean_coordination": 4.029, "mean_bond_length_angstrom": 1.644, "formation_energy_ev_per_atom": -2.894, "static_dielectric_constant": 4.158, "refractive_index": 1.473, "tauc_gap_ev": 7.069, "bulk_modulus_gpa": 35.795, "shear_modulus_gpa": 25.365, "electronic_dielectric_constant": 2.147, "hse06_gap_between_levels_at_gamma_ev": 6.244, "failures": [], "structure_from_the_learned_potential": {"cubic_cell_side_angstrom": 11.546, "positions_angstrom": {"Al": [[2.002, 7.83, 6.364], [3.781, 1.893, 10.357], [8.79, 10.011, 2.318], [1.476, 6.569, 8.76], [7.88, 8.429, 0.02], [8.043, 4.435, 6.962], [8.931, 0.832, 8.415], [3.622, 1.572, 6.722], [0.977, 6.058, 4.463], [4.687, 5.997, 2.42]], "O": [[8.438, 3.219, 2.796], [2.951, 0.29, 7.589], [0.489, 7.29, 7.441], [1.611, 4.875, 8.547], [0.437, 10.934, 7.067], [10.879, 4.464, 10.05], [2.508, 9.434, 6.536], [10.045, 1.22, 7.169], [5.206, 2.355, 9.427], [1.274, 5.534, 2.912], [1.518, 2.779, 3.739], [8.535, 6.841, 11.534], [4.673, 5.758, 6.74], [2.377, 2.783, 9.754], [6.06, 10.122, 8.322], [2.954, 7.139, 7.884], [10.652, 0.152, 11.324], [8.635, 10.658, 8.396], [7.342, 1.506, 8.509], [0.646, 7.797, 5.051], [4.048, 2.373, 2.764], [7.548, 7.448, 4.386], [1.264, 7.336, 10.223], [10.48, 10.144, 2.034], [8.457, 6.066, 2.513], [3.605, 3.984, 4.837], [11.121, 9.091, 11.178], [6.645, 3.773, 7.839], [2.673, 3.01, 7.273], [9.912, 10.904, 5.37], [8.533, 1.457, 4.636], [10.306, 5.11, 0.983], [7.954, 10.695, 3.606], [4.293, 5.492, 9.272], [6.293, 2.261, 1.515], [3.391, 0.235, 10.608], [4.691, 6.197, 4.131], [0.329, 1.19, 5.219], [11.194, 5.587, 5.51], [3.321, 6.327, 1.466], [7.459, 8.746, 6.714], [0.975, 7.49, 1.209], [1.27, 4.928, 0.386], [2.128, 9.57, 11.541], [7.725, 6.127, 6.774], [3.367, 1.377, 5.035], [7.947, 8.455, 2.079], [5.356, 7.605, 8.31], [4.171, 9.323, 9.967], [7.834, 4.309, 0.567], [11.326, 1.203, 2.706], [4.132, 2.707, 0.339], [9.831, 1.992, 9.706], [8.317, 3.95, 5.327], [0.365, 2.813, 8.281], [2.469, 6.255, 5.48], [7.37, 11.231, 6.165], [9.667, 7.761, 6.02], [6.146, 6.966, 2.22], [1.849, 10.108, 9.071], [8.711, 9.975, 0.364], [11.229, 2.72, 0.299], [5.203, 4.403, 1.916], [6.62, 8.612, 10.465], [5.327, 1.835, 7.011], [8.7, 1.792, 0.562], [10.626, 3.094, 4.246], [9.436, 3.986, 7.921]], "P": [[4.885, 2.962, 1.604], [6.121, 2.383, 8.198], [1.822, 3.375, 8.471], [7.477, 7.2, 2.885], [0.148, 1.988, 3.88], [4.364, 6.419, 8.148]], "Si": [[1.968, 10.59, 7.518], [10.494, 3.381, 8.894], [11.373, 4.326, 0.052], [3.916, 5.496, 5.307], [10.131, 1.661, 11.353], [10.378, 10.248, 0.432], [11.093, 7.085, 6.091], [1.033, 8.379, 11.402], [2.909, 10.29, 10.296], [3.115, 2.615, 4.112], [5.562, 8.934, 9.306], [1.741, 6.08, 1.478], [8.781, 5.586, 0.926], [7.415, 10.201, 7.432], [10.951, 0.273, 6.236], [7.818, 2.891, 1.374], [8.079, 7.457, 6.034], [8.424, 11.442, 4.949], [8.972, 2.956, 4.307]]}}, "structure_relaxed_by_dft": {"cubic_cell_side_angstrom": 11.522, "positions_angstrom": {"Al": [[2.003, 7.815, 6.347], [3.763, 1.899, 10.341], [8.784, 9.988, 2.32], [1.479, 6.555, 8.739], [7.871, 8.414, 0.033], [8.013, 4.433, 6.954], [8.906, 0.832, 8.406], [3.619, 1.566, 6.709], [0.982, 6.037, 4.46], [4.689, 6.001, 2.399]], "O": [[8.408, 3.217, 2.787], [2.942, 0.3, 7.596], [0.485, 7.277, 7.431], [1.607, 4.864, 8.509], [0.431, 10.919, 7.059], [10.865, 4.452, 10.022], [2.502, 9.42, 6.536], [10.012, 1.225, 7.154], [5.184, 2.351, 9.409], [1.29, 5.506, 2.912], [1.513, 2.754, 3.724], [8.53, 6.832, 11.51], [4.671, 5.743, 6.724], [2.364, 2.78, 9.723], [6.031, 10.105, 8.304], [2.955, 7.119, 7.861], [10.644, 0.145, 11.286], [8.612, 10.635, 8.38], [7.321, 1.507, 8.509], [0.644, 7.775, 5.04], [4.045, 2.362, 2.752], [7.537, 7.42, 4.372], [1.277, 7.314, 10.205], [10.474, 10.128, 2.035], [8.437, 6.033, 2.509], [3.596, 3.971, 4.82], [11.088, 9.06, 11.145], [6.624, 3.765, 7.831], [2.669, 3.002, 7.246], [9.878, 10.869, 5.365], [8.53, 1.462, 4.632], [10.296, 5.091, 0.984], [7.928, 10.676, 3.593], [4.283, 5.463, 9.243], [6.27, 2.255, 1.496], [3.382, 0.239, 10.6], [4.7, 6.185, 4.114], [0.309, 1.182, 5.191], [11.178, 5.563, 5.509], [3.319, 6.337, 1.453], [7.435, 8.742, 6.683], [0.95, 7.461, 1.215], [1.289, 4.91, 0.379], [2.118, 9.543, 0.016], [7.689, 6.123, 6.779], [3.371, 1.361, 5.024], [7.967, 8.424, 2.081], [5.347, 7.581, 8.301], [4.154, 9.295, 9.957], [7.821, 4.292, 0.544], [11.275, 1.217, 2.683], [4.11, 2.717, 0.34], [9.811, 1.987, 9.683], [8.284, 3.957, 5.316], [0.366, 2.802, 8.248], [2.476, 6.249, 5.462], [7.339, 11.229, 6.156], [9.638, 7.737, 6.004], [6.146, 6.965, 2.201], [1.832, 10.089, 9.069], [8.69, 9.965, 0.374], [11.223, 2.706, 0.291], [5.188, 4.395, 1.919], [6.619, 8.598, 10.443], [5.32, 1.83, 7.0], [8.688, 1.774, 0.565], [10.606, 3.101, 4.229], [9.41, 3.982, 7.9]], "P": [[4.871, 2.963, 1.597], [6.104, 2.378, 8.19], [1.818, 3.369, 8.44], [7.472, 7.177, 2.874], [0.135, 1.987, 3.862], [4.359, 6.398, 8.131]], "Si": [[1.959, 10.575, 7.518], [10.469, 3.368, 8.866], [11.364, 4.312, 0.049], [3.919, 5.483, 5.287], [10.119, 1.651, 11.329], [10.364, 10.225, 0.432], [11.065, 7.066, 6.082], [1.024, 8.352, 11.384], [2.896, 10.267, 10.293], [3.11, 2.598, 4.098], [5.548, 8.914, 9.295], [1.744, 6.064, 1.475], [8.768, 5.567, 0.916], [7.387, 10.188, 7.414], [10.917, 0.272, 6.223], [7.8, 2.881, 1.361], [8.045, 7.441, 6.018], [8.395, 11.424, 4.937], [8.95, 2.965, 4.296]]}}, "run_times": ["melt and quench on the learned potential PET-MAD-S 1.6 (with VASP's single points, to correct its pressure), 6 runs (100 to 103 atoms): 6,150 to 9,181 s each on 4 vCPUs (AMD EPYC).", "r²SCAN+rVV10 relaxation in VASP, 6 runs (100 to 103 atoms): 294 to 727 s each on 16 vCPUs (AMD EPYC).", "r²SCAN response to a field in VASP, 4 runs (100 to 103 atoms): 739 to 1,737 s each on 16 vCPUs (AMD EPYC, Intel Xeon).", "r²SCAN response to a field in VASP (again, by damped steps, as the Born charges had missed their sum rule), 3 runs (100 to 103 atoms): 996 to 2,365 s each on 16 vCPUs (AMD EPYC, Intel Xeon).", "r²SCAN+rVV10 force constants in VASP, 4 runs (100 to 103 atoms): 376 to 969 s each on 16 vCPUs (AMD EPYC, Intel Xeon).", "r²SCAN+rVV10 elastic constants in VASP, 6 runs (100 to 103 atoms): 564 to 1,562 s each on 16 vCPUs (AMD EPYC, Intel Xeon).", "HSE06 levels in VASP, 4 runs (100 to 103 atoms): 152 to 182 s each on 16 vCPUs (AMD EPYC).", "r²SCAN optical spectrum in VASP, 4 runs (100 to 103 atoms): 408 to 757 s each on 16 vCPUs (AMD EPYC, Intel Xeon)."]}